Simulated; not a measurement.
{"molecule": "YCl2(SH)", "what": "How dichloro(sulfanyl)yttrium ionises, takes up an electron and breaks into ions, in the gas", "formula": "HCl2SY", "ligands": {"SH": "sulfanyl"}, "about": "Each species is calculated as one molecule in vacuum, in its lowest form found. Molecules are chosen to fill series, and some have never been made.", "series": ["The ions of MCl2(SH), in the gas", "The ions of YCl2X, in the gas", "The ions of YCl₃₋ₙ(SH)ₙ, in the gas", "Ions by the loss of Cl from MCl2(SH), in the gas", "Ions by the loss of Cl from YCl2X, in the gas", "Ions by the loss of SH from MCl2(SH), in the gas", "Ions by the loss of X from YCl2X, in the gas"], "method": {"program": "PySCF 2.15.1, with density fitting. Our own code converges most of its orbitals, by direct minimisation, moves the atoms, and does some of its sums in a faster order.", "structures": "Relaxed in ωB97X-D3(BJ) and def2-TZVP (def2-SVP on C and H past 12 atoms), with core potentials beyond Kr, and with diffuse s and p functions for an anion. Differences of its forces gave the harmonic vibrations. Hirshfeld's charges and spins rest on spherical, spin-restricted Hartree–Fock atoms in their ground configurations, with fractional fillings.", "search": "A neutral's shapes, conformers and spins were searched with the learned potential OrbMol-v2, and then with DFT. Each ion was relaxed in its likely spins, first in def2-SVP, from the neutral's structure, from forms that the potential proposed and, with up to 8 atoms, from stretched and bent ones. It's the lowest form that any start reached, even if its bonds changed. Other isomers weren't searched for, and may lie lower.", "energies": "Differences of single points on those structures, with all electrons and scalar relativity (X2C), in x2c-TZVPPall with diffuse s, p and d functions (on H, x2c-TZVPall with a diffuse s). Each electronic state is the lowest found in ωB97X-D3(BJ), and the other methods start from it. Open shells are unrestricted, and so is a singlet where that was found to lower it. The main method is ωB97M-V, whose VV10 term is added after convergence, and B2GP-PLYP is a double hybrid. Each species has the spin that is lowest in ωB97M-V, unless all three other functionals put another lower. PBE0, and r²SCAN more so, tend to spread a hole or an extra electron too widely, which makes such ions too stable. An anion counts only if it holds its electron, in ωB97M-V and at its own structure, since the energy of one that doesn't depends on the basis.", "CCSD(T)": "On BHandHLYP's determinant of the same state, in x2c-QZVPPall with diffuse s to f functions (on H, x2c-TZVPPall with diffuse s and p). The empty orbitals are cut to the natural ones with fillings over about 10⁻⁴, and MP2 adds the rest. The valence is correlated, with the outer core of groups 1 to 12 and the filled d shell of groups 13 and 14. It isn't extrapolated to a complete basis.", "shared_terms": "Every method's value includes the same spin–orbit shift, from two-component X2C with Boettger's screening, in a split-valence basis, with 30% exact and 70% non-collinear Slater exchange, whose spin part is scaled where a transition metal's spin would otherwise change. In tests that scaling itself lowered a state by up to 0.14 eV (2% of an ionisation energy), and which states had it isn't recorded. The shift can also miss much of a degenerate level's lowering, which matters most in small radicals of heavy metals. Adiabatic values and thresholds are for 0 K, with the same unscaled zero-point energies. Vertical ones have none. An affinity is positive where the anion lies below the neutral.", "neutrals_whose_search_was_refined_in_PBE0-D3(BJ)_in_dft": ["YCl2(SH)", "YCl2", "SH"]}, "checks_against_measurements": ["On 24 measured vertical ionisation energies of transition metals' compounds (d⁰ and d¹⁰ halides and oxides, metallocenes and two carbonyls), ωB97M-V is off by a mean of 0.22 eV (2.3%), which passes the limit of 5% that was set beforehand, as do its trends. It had no case like this one, so this counts as unchecked.", "On 23 measured adiabatic ionisation energies of transition metals' compounds (small oxides, carbonyls, Cp compounds and three monofluorides), ωB97M-V is off by a mean of 0.22 eV (2.9%), which passes the limit of 5% that was set beforehand, as do its trends. It had no case like this one, so this counts as unchecked.", "On 36 measured adiabatic electron affinities of transition metals' compounds (mostly oxides and carbonyls, with only two halides), ωB97M-V is off by a mean of 0.20 eV (9.8%), which passes the limit of 12% that was set beforehand, as do its trends. It had no case like this one, so this counts as unchecked.", "On 14 measured vertical detachment energies (two thirds of them of metal halides' closed-shell anions), ωB97M-V is off by a mean of 0.13 eV (2.7%), but that is too few to judge. It gave no value for 1 more. Its mean signed error is -2.0%, and its largest is 0.22 eV. Its differences between related molecules are 17% off, and 5 of the 5 that are clearly not zero have the right sign. The other methods' mean errors are PBE0-D3(BJ) 11.1% on 14, r²SCAN-D4 15.0% on 14, B2GP-PLYP-D3(BJ) 5.4% on 14, CCSD(T) 1.2% on 14.", "On 16 measured thresholds of dissociative ionisation (of halomethanes, three hydrides and three carbonyls), ωB97M-V is off by a mean of 0.25 eV (2.1%), which passes the limit of 3% that was set beforehand, as do its trends. It had no case like this one, so this counts as unchecked.", "Vertical affinities and the other thresholds have no check of their own."], "check_of_the_search": "120 of these molecules, of up to 25 atoms, were drawn at random and calculated again from other starts, with twice the search. Of 63 main-group ones, 59 kept their ionisation energies and adiabatic affinity within 0.05 eV (about 0.5% of an ionisation energy), and in 1 a value changed by over 0.2 eV or only one search found the ion. Of 57 with a transition metal, 54 kept their ionisation energies and adiabatic affinity within 0.05 eV (about 0.5% of an ionisation energy), and in none a value changed by over 0.2 eV or only one search found the ion.", "check_in_a_second_code": "Psi4 1.11 repeated ωB97M-V's single points for 56 small molecules drawn at random, from its own first guess and with no search for the electronic state. Of 99 adiabatic ionisation energies and affinities, 88 agree within 0.02 eV (about 0.2% of an ionisation energy, or 1% of an affinity), and 9 differ by over 0.1 eV. In 8 of those Psi4's total energies are the higher, as they would be if it stopped in a higher state. The median difference is 0.3 meV. ", "ionisation": {"vertical_ionisation_energy": {"eV": {"ωB97M-V": 10.05, "PBE0-D3(BJ)": 9.97, "r²SCAN-D4": 9.87, "B2GP-PLYP-D3(BJ)": 9.99, "CCSD(T)": 10.09}, "agreement": "They agree on its sign, and span 0.22 eV (2% of ωB97M-V's).", "of_which_eV": {"spin–orbit": 0.0}}, "adiabatic_ionisation_energy": {"eV": {"ωB97M-V": 9.38, "PBE0-D3(BJ)": 9.23, "r²SCAN-D4": 9.16, "B2GP-PLYP-D3(BJ)": 9.35, "CCSD(T)": 9.46}, "agreement": "They agree on its sign, and span 0.30 eV (3% of ωB97M-V's).", "of_which_eV": {"zero-point": 0.0, "spin–orbit": 0.0}}, "the_ion's_relaxation_from_the_neutral's_structure_in_ωB97M-V_eV": -0.68, "the_orbital_that_is_emptied_in_ωB97M-V": {"percent_on": {"S 3p": 89, "Y 4d": 8}, "rms_radius_Å": 1.4, "without_that_electron_it_is_a": "doublet"}}, "attachment": {"vertical_electron_affinity": {"eV": {"ωB97M-V": 1.21, "PBE0-D3(BJ)": 1.33, "r²SCAN-D4": 1.37, "B2GP-PLYP-D3(BJ)": 1.28, "CCSD(T)": 1.3}, "agreement": "They agree on its sign, and span 0.16 eV (13% of ωB97M-V's).", "of_which_eV": {"spin–orbit": 0.0}}, "adiabatic_electron_affinity": {"eV": {"ωB97M-V": 1.35, "PBE0-D3(BJ)": 1.44, "r²SCAN-D4": 1.47, "B2GP-PLYP-D3(BJ)": 1.42, "CCSD(T)": 1.46}, "agreement": "They agree on its sign, and span 0.12 eV (9% of ωB97M-V's).", "of_which_eV": {"zero-point": 0.02, "spin–orbit": 0.0}}, "anion's_vertical_detachment_energy": {"eV": {"ωB97M-V": 1.49, "PBE0-D3(BJ)": 1.59, "r²SCAN-D4": 1.59, "B2GP-PLYP-D3(BJ)": 1.55, "CCSD(T)": 1.6}, "agreement": "They agree on its sign, and span 0.11 eV (7% of ωB97M-V's).", "of_which_eV": {"spin–orbit": 0.0}}, "the_ion's_relaxation_from_the_neutral's_structure_in_ωB97M-V_eV": -0.12, "the_extra_electron's_orbital_in_the_relaxed_anion_in_ωB97M-V": {"percent_on": {"Y 5s": 42, "Y 4d": 35, "beyond the free atoms' filled and partly filled shells": 20}, "rms_radius_Å": 2.1, "without_that_electron_it_is_a": "singlet"}}, "breaking": {"a_threshold_is": "The least energy that an electron has to bring, for two parts at rest in their lowest forms. An ion can appear later than that, since no barrier or rate of breaking is calculated, and attachment happens only at the molecule's resonances, which aren't calculated either. A negative threshold means that the step gives out energy. To break a bond into neutrals or an ion pair, an electron usually has to excite the molecule first, which can take several eV more than the energy given. Only the breaks that are listed were calculated, and another, such as one within a ligand or the loss of H2 or HX, may need less.", "breaks": [{"parts": [{"species": "YCl(SH)", "name": "chloro(sulfanyl)yttrium", "spins": {"YCl(SH)": "doublet", "YCl(SH)⁺": "singlet", "YCl(SH)⁻": "singlet"}, "in_ωB97M-V_eV": {"adiabatic ionisation energy": 6.34, "adiabatic electron affinity": 1.55}}, {"species": "Cl", "name": "chlorine atom", "spins": {"Cl": "doublet", "Cl⁺": "triplet", "Cl⁻": "singlet"}, "in_ωB97M-V_eV": {"adiabatic ionisation energy": 12.99, "adiabatic electron affinity": 3.59}}], "thresholds": [{"bond dissociation energy at 0 K": "YCl2(SH) → YCl(SH) + Cl", "eV": {"ωB97M-V": 5.42, "PBE0-D3(BJ)": 5.3, "r²SCAN-D4": 5.41, "B2GP-PLYP-D3(BJ)": 5.29, "CCSD(T)": 5.36}, "agreement": "They agree on its sign, and span 0.13 eV (2% of ωB97M-V's).", "of_which_eV": {"zero-point": -0.04, "spin–orbit": -0.04}}, {"dissociative ionisation": "e⁻ + YCl2(SH) → YCl(SH)⁺ + Cl + 2 e⁻", "eV": {"ωB97M-V": 11.76, "PBE0-D3(BJ)": 11.63, "r²SCAN-D4": 11.67, "B2GP-PLYP-D3(BJ)": 11.68, "CCSD(T)": 11.79}, "agreement": "They agree on its sign, and span 0.16 eV (1% of ωB97M-V's).", "of_which_eV": {"zero-point": -0.02, "spin–orbit": -0.04}, "dissociation_energy_of_YCl2(SH)⁺_into_these_in_ωB97M-V_eV": 2.38}, {"dissociative ionisation": "e⁻ + YCl2(SH) → YCl(SH) + Cl⁺ + 2 e⁻", "eV": {"ωB97M-V": 18.4, "PBE0-D3(BJ)": 18.27, "r²SCAN-D4": 18.43, "B2GP-PLYP-D3(BJ)": 18.17, "CCSD(T)": 18.26}, "agreement": "They agree on its sign, and span 0.26 eV (1% of ωB97M-V's).", "of_which_eV": {"zero-point": -0.04, "spin–orbit": -0.01}, "dissociation_energy_of_YCl2(SH)⁺_into_these_in_ωB97M-V_eV": 9.02}, {"dissociative attachment": "e⁻ + YCl2(SH) → YCl(SH)⁻ + Cl", "eV": {"ωB97M-V": 3.87, "PBE0-D3(BJ)": 3.94, "r²SCAN-D4": 4.18, "B2GP-PLYP-D3(BJ)": 3.8, "CCSD(T)": 3.72}, "agreement": "They agree on its sign, and span 0.46 eV (12% of ωB97M-V's).", "of_which_eV": {"zero-point": -0.05, "spin–orbit": -0.04}, "dissociation_energy_of_YCl2(SH)⁻_into_these_in_ωB97M-V_eV": 5.22}, {"dissociative attachment": "e⁻ + YCl2(SH) → YCl(SH) + Cl⁻", "eV": {"ωB97M-V": 1.83, "PBE0-D3(BJ)": 1.78, "r²SCAN-D4": 1.84, "B2GP-PLYP-D3(BJ)": 1.78, "CCSD(T)": 1.84}, "agreement": "They agree on its sign, and span 0.06 eV (3% of ωB97M-V's).", "of_which_eV": {"zero-point": -0.04, "spin–orbit": 0.0}, "dissociation_energy_of_YCl2(SH)⁻_into_these_in_ωB97M-V_eV": 3.18}, {"ion pair": "e⁻ + YCl2(SH) → YCl(SH)⁺ + Cl⁻ + e⁻", "eV": {"ωB97M-V": 8.17, "PBE0-D3(BJ)": 8.11, "r²SCAN-D4": 8.1, "B2GP-PLYP-D3(BJ)": 8.17, "CCSD(T)": 8.27}, "agreement": "They agree on its sign, and span 0.17 eV (2% of ωB97M-V's).", "of_which_eV": {"zero-point": -0.02, "spin–orbit": 0.0}}]}, {"parts": [{"species": "YCl2", "name": "yttrium dichloride", "spins": {"YCl2": "doublet", "YCl2⁺": "singlet", "YCl2⁻": "singlet"}, "in_ωB97M-V_eV": {"adiabatic ionisation energy": 6.56, "adiabatic electron affinity": 1.59}}, {"species": "SH", "name": "sulfanyl radical", "spins": {"SH": "doublet", "SH⁺": "triplet", "SH⁻": "singlet"}, "in_ωB97M-V_eV": {"adiabatic ionisation energy": 10.39, "adiabatic electron affinity": 2.27}}], "thresholds": [{"bond dissociation energy at 0 K": "YCl2(SH) → YCl2 + SH", "eV": {"ωB97M-V": 4.06, "PBE0-D3(BJ)": 3.98, "r²SCAN-D4": 4.0, "B2GP-PLYP-D3(BJ)": 3.97, "CCSD(T)": 4.03}, "agreement": "They agree on its sign, and span 0.09 eV (2% of ωB97M-V's).", "of_which_eV": {"zero-point": -0.07, "spin–orbit": -0.02}}, {"dissociative ionisation": "e⁻ + YCl2(SH) → YCl2⁺ + SH + 2 e⁻", "eV": {"ωB97M-V": 10.62, "PBE0-D3(BJ)": 10.55, "r²SCAN-D4": 10.52, "B2GP-PLYP-D3(BJ)": 10.6, "CCSD(T)": 10.67}, "agreement": "They agree on its sign, and span 0.15 eV (1% of ωB97M-V's).", "of_which_eV": {"zero-point": -0.06, "spin–orbit": -0.02}, "dissociation_energy_of_YCl2(SH)⁺_into_these_in_ωB97M-V_eV": 1.24}, {"dissociative ionisation": "e⁻ + YCl2(SH) → YCl2 + SH⁺ + 2 e⁻", "eV": {"ωB97M-V": 14.45, "PBE0-D3(BJ)": 14.33, "r²SCAN-D4": 14.37, "B2GP-PLYP-D3(BJ)": 14.26, "CCSD(T)": 14.38}, "agreement": "They agree on its sign, and span 0.19 eV (1% of ωB97M-V's).", "of_which_eV": {"zero-point": -0.08, "spin–orbit": 0.0}, "dissociation_energy_of_YCl2(SH)⁺_into_these_in_ωB97M-V_eV": 5.07}, {"dissociative attachment": "e⁻ + YCl2(SH) → YCl2⁻ + SH", "eV": {"ωB97M-V": 2.47, "PBE0-D3(BJ)": 2.62, "r²SCAN-D4": 2.81, "B2GP-PLYP-D3(BJ)": 2.45, "CCSD(T)": 2.39}, "agreement": "They agree on its sign, and span 0.42 eV (17% of ωB97M-V's).", "of_which_eV": {"zero-point": -0.08, "spin–orbit": -0.02}, "dissociation_energy_of_YCl2(SH)⁻_into_these_in_ωB97M-V_eV": 3.82}, {"dissociative attachment": "e⁻ + YCl2(SH) → YCl2 + SH⁻", "eV": {"ωB97M-V": 1.79, "PBE0-D3(BJ)": 1.79, "r²SCAN-D4": 1.79, "B2GP-PLYP-D3(BJ)": 1.79, "CCSD(T)": 1.78}, "agreement": "They agree on its sign, and span 0.01 eV (1% of ωB97M-V's).", "of_which_eV": {"zero-point": -0.07, "spin–orbit": 0.0}, "dissociation_energy_of_YCl2(SH)⁻_into_these_in_ωB97M-V_eV": 3.14}, {"ion pair": "e⁻ + YCl2(SH) → YCl2⁺ + SH⁻ + e⁻", "eV": {"ωB97M-V": 8.35, "PBE0-D3(BJ)": 8.36, "r²SCAN-D4": 8.32, "B2GP-PLYP-D3(BJ)": 8.42, "CCSD(T)": 8.42}, "agreement": "They agree on its sign, and span 0.10 eV (1% of ωB97M-V's).", "of_which_eV": {"zero-point": -0.06, "spin–orbit": 0.0}}]}], "notes": ["In ωB97M-V the lowest dissociative ionisation here is e⁻ + YCl2(SH) → YCl2⁺ + SH + 2 e⁻, at 10.62 eV. It's the lowest in the other methods too.", "In ωB97M-V the lowest dissociative attachment here is e⁻ + YCl2(SH) → YCl2 + SH⁻, at 1.79 eV. Another is lower in B2GP-PLYP-D3(BJ)."]}, "structures": [{"species": "YCl2(SH)", "spin": "singlet", "in_ωB97X-D3(BJ)": {"parts": [{"part": "Y", "count": 1, "Hirshfeld_charge_e": 0.83}, {"part": "Cl", "count": 2, "distances_Å": {"Y–Cl": 2.437}, "Hirshfeld_charge_e": -0.3}, {"part": "SH", "count": 1, "distances_Å": {"Y–S": 2.522}, "Hirshfeld_charge_e": -0.24}], "angles_degrees": {"Cl–Y–Cl": [124], "Cl–Y–S": [117, 119]}, "zero_point_energy_eV": 0.292, "harmonic_wavenumbers_cm⁻¹": "45 75 79 244 328 371 394 461 2719", "atoms_Å": "Y 0.000 0.000 0.000; Cl 0.670 -2.242 -0.681; Cl 1.335 2.002 -0.389; S -2.197 0.314 1.198; H -1.965 1.636 1.276"}}, {"species": "YCl2(SH)⁺", "spin": "doublet", "⟨S²⟩_in_ωB97M-V": 0.75, "starts_relaxed": {"by the learned potential": 22, "by DFT": 8}, "in_ωB97X-D3(BJ)": {"parts": [{"part": "Y", "count": 1, "Hirshfeld_charge_e": 1.05, "Hirshfeld_spin": 0.01}, {"part": "Cl", "count": 1, "distances_Å": {"Y–Cl": 2.395}, "Hirshfeld_charge_e": -0.15, "Hirshfeld_spin": 0.14}, {"part": "Cl", "count": 1, "distances_Å": {"Y–Cl": 2.357}, "Hirshfeld_charge_e": -0.19, "Hirshfeld_spin": 0.0}, {"part": "SH", "count": 1, "distances_Å": {"Y–S": 2.702}, "Hirshfeld_charge_e": 0.29, "Hirshfeld_spin": 0.84}], "angles_degrees": {"Cl–Y–Cl": [114], "Cl–Y–S": [73, 103]}, "zero_point_energy_eV": 0.296, "harmonic_wavenumbers_cm⁻¹": "54 78 81 252 291 396 424 492 2703", "atoms_Å": "Y 0.000 0.000 0.000; Cl -1.291 -1.377 -1.475; Cl 0.291 2.213 -0.758; S -2.532 -0.012 0.944; H -2.872 0.957 0.071"}}, {"species": "YCl2(SH)⁻", "spin": "doublet", "⟨S²⟩_in_ωB97M-V": 0.75, "starts_relaxed": {"by the learned potential": 22, "by DFT": 8}, "in_ωB97X-D3(BJ)": {"parts": [{"part": "Y", "count": 1, "Hirshfeld_charge_e": 0.17, "Hirshfeld_spin": 0.93}, {"part": "Cl", "count": 2, "distances_Å": {"Y–Cl": 2.508}, "Hirshfeld_charge_e": -0.4, "Hirshfeld_spin": 0.02}, {"part": "SH", "count": 1, "distances_Å": {"Y–S": 2.6}, "Hirshfeld_charge_e": -0.38, "Hirshfeld_spin": 0.03}], "angles_degrees": {"Cl–Y–Cl": [118], "Cl–Y–S": [110, 114]}, "zero_point_energy_eV": 0.272, "harmonic_wavenumbers_cm⁻¹": "53 61 67 116 288 313 328 440 2720", "atoms_Å": "Y 0.000 0.000 0.000; Cl 1.032 -2.286 -0.043; Cl 1.539 1.976 0.139; S -1.945 0.268 1.704; H -1.654 1.578 1.759"}}], "run_times": ["ωB97X-D3(BJ) relaxations of a neutral species, with its vibrations, and its single points in four functionals and with spin–orbit coupling, and its ions at that structure, its Hartree–Fock orbitals and its dipole in small fields, in PySCF, 5 runs (1 to 5 atoms): 20 to 396 s each on 4 vCPUs (AMD EPYC).", "CCSD(T) in a quadruple-zeta basis, in PySCF, 12 runs (3 to 5 atoms): 49 to 1,119 s each on 8 vCPUs (AMD EPYC, Intel Xeon).", "search over the ions' shapes, conformers and spins, with the learned potential OrbMol-v2, 3 runs (3 to 5 atoms): 22 to 34 s each on 4 vCPUs (AMD EPYC).", "ωB97X-D3(BJ) relaxations of a cation, with its vibrations, and its single points in four functionals and with spin–orbit coupling, in PySCF, 5 runs (1 to 5 atoms): 14 to 714 s each on 4 vCPUs (AMD EPYC, Intel Xeon).", "ωB97X-D3(BJ) relaxations of an anion, with its vibrations, and its single points in four functionals and with spin–orbit coupling, in PySCF, 5 runs (1 to 5 atoms): 13 to 785 s each on 4 vCPUs (AMD EPYC, Intel Xeon).", "search over shapes, conformers and spins, with the learned potential OrbMol-v2 (4 atoms): 15 s on 4 vCPUs (AMD EPYC).", "CCSD(T) in a quadruple-zeta basis, in PySCF, 6 runs (1 to 2 atoms): 6 to 18 s each on 4 vCPUs (AMD EPYC)."]}